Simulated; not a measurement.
{"film": "amorphous Ga–Zn oxide (Ga:Zn = 1:5)", "defect": "one added H", "method": "Plane-wave PAW DFT in VASP 6.6.1, with the potentials In_d, Ga_d_GW, Zn, O and H, at 450 eV, in a periodic amorphous cell of about 72 metal atoms, made self-consistent at the one k-point (¼, ¼, ¼). Each run begins with a rough one in PBEsol, which in a charged cell gives a BRMIX warning, as it starts from neutral atoms. Every run is a single point at a structure that r²SCAN relaxed in our DFT code, in a cell that a learned potential had quenched. A defect's structure is a minimum from a search about one site. It needn't be the lowest there, nor its charge the stable one. The cell has one defect for about 100 O, and a uniform background cancels any charge. Its O are matched to the perfect film's by the least movement, which also names any vacant site, and a distance from the defect is from the nearest of that site and its H. r²SCAN and LAK are meta-GGAs, and HSE06 is a screened hybrid. A shift is a core electron's binding energy, as XPS sees it, less its element's mean in the perfect cell. An initial-state shift has no hole, and is that of the depth of r²SCAN's 1s level, for the metals too. A shift with the hole comes from the cost in total energy of taking an electron from one atom's O 1s, In 3d, Ga 2p or Zn 2p shell and out of the cell, while the valence electrons relax, without spin, and the atoms and the other core electrons are held. That cost less the 1s level's depth is set against its mean over eight O, or two atoms of that metal, drawn at random from the perfect cell, and the difference is added to the initial-state shift. A defect's cell is aligned with the perfect one on the levels of the half of the atoms that lie furthest from the defect. The atoms described are any hydroxyl's O, the nearest metal to any H on metal and, where electrons are trapped, the nearby metal or pair of metals whose spheres gain most s electrons in r²SCAN. Beside an H, those must also match the metals that hold the electrons in our DFT code. If that leaves no O or no metal, the most changed one is added, which is that within 4 Å whose 1s level the defect moves most, up or down. In, Ga and Zn count as bonded to O within 2.65, 2.35 and 2.5 Å, and to H within 2.45, 2.2 and 2.25, and H to O within 1.3.", "film's_making": "The film is modelled by 7 cubic, periodic and stoichiometric cells of 150 atoms, with no surface and no hydrogen of their own. A learned potential cooled each from a melt, at 30 K/ps from 1,900 to 700 K, at no pressure. Most compositions were cooled more slowly, but those like this one then tend to crystallise. 1 more of this film's cells was dropped for beginning to crystallise. r²SCAN relaxed the cells to zero pressure, though a cube keeps a shear stress of about 1 GPa, and aged them: it put a vacancy (neutral, and +2) or a proton at each O, or a hydride beside each metal atom, relaxed, undid that and relaxed again, and kept any form that was over 0.04 eV lower with no O–O or metal–metal bond. A wider search can still find lower ones. A sputtered or ALD film isn't made so, and its structure may differ.", "known_errors": "An initial-state shift can have the wrong sign beside a defect: in our first 450 or so defects, r²SCAN's hole added 0.4 to 1.0 eV at a hydroxyl, and took 0.3 to 1.0 eV from a metal with trapped electrons, 0.2 ± 0.1 from a hydride's metal and 0.1 ± 0.2 from an O beside a vacancy. Beside a charged defect that was alone, with no free carriers, the shifts would be roughly 0.2 eV higher for each positive charge and lower for each negative one, which can be 100% of them, and that isn't added. The few drawn atoms leave the zero of the shifts with a hole unsure by about 0.04 eV, or 8% of a shift of 0.5 eV. In five defects' cells, a cutoff of 600 eV or four k-points moved r²SCAN's shifts by at most 0.01 eV, or 2% of their mean size. Between gases, such shifts were within about 5% of those of PySCF with all electrons, though each metal had only two or three gases. No larger cell was tried, and no second code has repeated a film.", "lab_check": "Against hydroxyls' measured O 1s shifts in eight crystalline hydroxides and oxyhydroxides, r²SCAN's were 14% (0.16 eV) off on average, mostly too small, which passes our bar of 25%. LAK's and HSE06's were 12% off. In amorphous InGaZnO₄, ZnGa₂O₄ and ZnAl₂O₄, seven separations of O 1s from a metal's line, less the same in that metal's own oxide, were 92% (0.23 eV) off in r²SCAN, which misses that bar, though the sources themselves scatter by 0.1 to 0.3 eV. The shifts of metal–metal bonds in GaSe and InSe had the right sign and were 33% too small, but are too few for a test. No shift at a vacancy or a hydride was checked.", "series": "XPS shifts: added H atoms in amorphous Ga–Zn oxide (Ga:Zn = 1:5)", "cell": {"name": "cell 4, site 141", "atoms_with_no_defect": "Ga12 Zn60 O78", "side_Å": 12.46, "film's_density_g/cm³": 5.27}, "charge": "−1", "hydrogen_is": "a hydroxyl", "atoms_within_4_Å_of_the_defect_or_described_below,_by_their_numbers_in_this_cell,_xyz_in_Å": "H 150: 0.00 0.00 0.00; O 139: 0.77 0.15 0.57; O 141: -1.86 0.54 0.80; Zn 60: -0.63 0.31 2.24; Zn 48: 1.62 1.86 -0.50; O 148: -0.85 0.30 -2.49; Zn 31: 2.33 -1.34 0.68; Zn 47: -1.41 -1.52 -2.22; O 124: 2.73 -1.08 -1.28; O 75: -0.04 -2.76 -1.66; Zn 67: -3.21 -0.87 0.58; Zn 22: 2.06 1.18 2.46; Ga 3: -2.98 1.74 -0.02; O 76: 1.81 1.69 -2.47; Ga 10: 1.60 -2.09 -2.33; O 117: 3.03 1.73 0.80; O 86: -2.90 -1.89 -0.94; O 77: 2.76 -0.71 2.51; O 145: 0.70 3.68 -0.71; Zn 64: 0.12 -3.82 0.05; O 146: 0.48 1.15 3.63; Zn 26: 0.65 0.58 -3.74; O 89: -2.31 2.74 -1.42; O 147: -1.42 -1.06 3.44; Ga 11: -1.97 1.67 -2.89; O 142: 1.99 -3.38 0.59; Zn 68: -0.07 3.75 1.33", "about_this_form": ["Its H is bonded as at charge +1, and metals nearby trap the two further electrons. Except in Ga-rich films with no In, such forms nearly always lie over their site's form at +1 in HSE06, even with the Fermi level at the conduction edge.", "The film doesn't go back once this defect is undone, so its changes include a lasting rearrangement."], "atoms": [{"line": "O 1s of atom 139", "is": "a hydroxyl's O", "neighbours_(and_how_many_O_each_metal_has)": "Zn at 2.16 Å (4 O), Zn at 2.19 Å (4 O), Zn at 2.19 Å (4 O); H at 0.974 Å", "from_the_defect_Å": 0.97, "in_the_perfect_film": "Zn at 1.93 Å (4 O), Zn at 2.01 Å (5 O), Zn at 2.04 Å (4 O), Zn at 2.08 Å (4 O)", "moved_from_there_Å": 1.83, "initial-state_shift_in_r²SCAN_eV": 0.47, "of_which_the_change_from_the_perfect_film_eV": 0.93, "shift_with_the_hole_eV": {"r²SCAN": 0.99, "LAK": 1.11, "HSE06": 1.01}}, {"line": "Zn 2p of atom 68", "is": "a metal with a share of the trapped electrons", "neighbours": "O at 1.94 and 2.19 Å; nearest metal Zn at 2.51 Å", "from_the_defect_Å": 3.98, "in_the_perfect_film": "O at 1.91, 1.93, 2.00 and 2.18 Å; nearest metal Zn at 2.78 Å", "moved_from_there_Å": 1.3, "s_electrons_gained_in_r²SCAN": 0.16, "initial-state_shift_in_r²SCAN_eV": 0.88, "of_which_the_change_from_the_perfect_film_eV": 0.73, "shift_with_the_hole_eV": {"r²SCAN": 0.26, "LAK": 0.24, "HSE06": 0.2}}], "other_atoms_within_4_Å": {"columns": "the atom (and its neighbours), its distance from the defect in Å, its initial-state shift in r²SCAN, and the change in that from the perfect film, in eV", "rows": ["O 141 (GaZn2) 2.10 -0.39 0.02", "Zn 60 (4 O) 2.35 0.27 -0.19", "Zn 48 (4 O) 2.52 0.21 0.27", "O 148 (GaZn2) 2.64 -0.42 -0.20", "Zn 31 (4 O) 2.77 0.23 -0.02", "Zn 47 (4 O) 3.04 -0.32 -0.05", "O 124 (GaZn2) 3.20 -0.13 -0.10", "O 75 (GaZn3) 3.22 0.20 -0.02", "Zn 67 (4 O) 3.38 0.04 0.08", "Zn 22 (4 O, was 5 O) 3.42 0.01 0.27", "Ga 3 (4 O) 3.45 -0.03 -0.04", "O 76 (Zn4) 3.50 -0.01 -0.06", "Ga 10 (4 O) 3.52 -0.26 0.01", "O 117 (Zn4) 3.59 -0.16 0.33", "O 86 (Zn4) 3.59 -0.14 0.11", "O 77 (Zn4) 3.79 -0.25 -0.15", "O 145 (Zn4) 3.81 0.37 0.08", "Zn 64 (4 O) 3.82 0.28 -0.01", "O 146 (Zn4) 3.83 0.15 -0.19", "Zn 26 (4 O) 3.84 -0.18 -0.07", "O 89 (Ga2Zn, was Ga2Zn2) 3.85 0.35 -0.56", "O 147 (GaZn2, was GaZn3) 3.87 -0.11 -0.35", "Ga 11 (4 O) 3.88 -0.13 -0.22", "O 142 (Zn4) 3.97 0.27 0.01"]}, "initial-state_shifts_in_r²SCAN_of_the_cell's_77_O_other_than_a_hydroxyl's": {"mean_change_from_the_perfect_film_of_the_13_within_4_Å_eV": -0.08, "greatest_eV": {"here": 0.5, "at_the_same_sites_in_the_perfect_film": 0.91}, "number_over_+0.8_eV": {"here": 0, "at_the_same_sites_in_the_perfect_film": 1}}, "rough_addition_to_the_shifts_beside_the_defect_if_it_were_alone,_with_no_background_or_free_carriers,_as_a_point_charge_in_the_film's_calculated_static_permittivity_eV": -0.25, "mean_seconds_for_one_hole_on_16_vCPUs,_with_the_last_two_starting_from_r²SCAN's_orbitals": {"the start in PBEsol": 206, "r²SCAN": 274, "LAK": 338, "HSE06": 2130}, "run_times": ["r²SCAN ground state, with core levels and field gradients, in VASP, 2 runs (150 to 151 atoms): 435 to 489 s each on 16 vCPUs (AMD EPYC).", "single points with a core hole in r²SCAN, then LAK, then HSE06, in VASP, 2 runs (151 atoms): 2,932 to 2,970 s each on 16 vCPUs (AMD EPYC).", "LAK ground state, with core levels and field gradients, in VASP (151 atoms): 377 s on 16 vCPUs (Intel Xeon).", "HSE06 ground state, with core levels and field gradients, in VASP (151 atoms): 2,490 s on 16 vCPUs (Intel Xeon)."]}